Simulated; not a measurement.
{"formula": "CaIn2O4", "space_group": "Fd-3m", "property": "point defect", "of": {"defect": "interstitial O"}, "method": {"name": "r²SCAN supercell at one k-point, searched from several starting structures in PBEsol, relaxed in VASP, given its energies by single points in our DFT code, corrected for its size, and set against HSE06's band edges", "program": "VASP 6.6.1 for the supercells' structures, with our DFT code for their energies, our DFT code for the band edges and the permittivity, and pydefect 0.10.1 for the correction", "known_error": "This sort of defect wasn't checked systematically, but donors' levels deeper than 0.1 eV were 0.4 eV from measured ones on average, and anion vacancies' 0.6 eV; formation energies were 0.5 eV off for Schottky and Frenkel pairs, nearly all in halides, and a like calculation of neutral oxygen vacancies was 0.8 eV off. All those tests but the oxygen vacancies' had VASP's energies for the supercells, and not our DFT code's. The cells weren't relaxed again in our DFT code, which would usually change the energies only slightly. A capture's relaxation and emission peak are more sensitive to that."}, "notes": ["O₂ is taken as no richer than at 1000 K and 1 bar, and all else is at 0 K.", "The remaining notes are on the crystal's structure and ground state.", "The gap in r²SCAN is typically 20 to 30% too narrow, by our tests."], "caution": "Some of these results are doubtful; see the notes after them.", "structure": {"origin_choice": 2, "cell": {"a": 9.28}, "sites": [["Ca", "8a", 0.125, 0.125, 0.125], ["In", "16d", 0.5, 0.5, 0.5], ["O", "32e", 0.264, 0.264, 0.264]], "relaxed_in": "r²SCAN", "starting_structure": "a calculated one from the Materials Project"}, "values": {"host_band_gap_eV": 3.56, "stable_charges": [2, 1, 0, -1, -2], "transition_levels": [{"charges": "+2/+1", "above_valence_band_eV": 0.2, "below_conduction_band_eV": 3.36}, {"charges": "+1/0", "above_valence_band_eV": 0.95, "below_conduction_band_eV": 2.61}, {"charges": "0/-1", "above_valence_band_eV": 2.86, "below_conduction_band_eV": 0.7}, {"charges": "-1/-2", "above_valence_band_eV": 2.92, "below_conduction_band_eV": 0.64}], "formation_energy_with_fermi_level_at_valence_band_top_eV": {"+2": 0.93, "+1": 1.14, "0": 2.09, "-1": 4.94, "-2": 7.87}, "formation_energy_with_fermi_level_in_mid_gap_eV": 2.09, "growth_for_these_energies": {"favours_the_defect": "most", "chemical_potentials_from_elements_at_0_K_eV": {"O": -1.1}, "in_equilibrium_with": ["O₂ gas at 1000 K and 1 bar"]}, "opposite_growth": {"chemical_potentials_from_elements_at_0_K_eV": {"O": -3.1}, "in_equilibrium_with": ["elemental In", "solid CaO from the Materials Project"], "adds_to_formation_energy_eV": 2.0}, "unpaired_electrons": {"+2": 2, "+1": 1, "0": 0, "-1": 1, "-2": 0}, "capture_of_a_carrier": {"charge_before": 1, "captures": "electron", "zero_phonon_line_eV": 2.61, "relaxation_energy_eV": null, "mean_phonon_energy_meV": null, "huang_rhys_factor": null, "classical_barrier_to_nonradiative_capture_eV": null, "emission_peak_if_radiative_eV": null, "emission_width_at_300_K_eV": null}}, "ground_state": {"method": "r²SCAN", "program": "our DFT code", "energy_above_hull_meV_per_atom": 16, "magnetic_order": "none"}, "notes_on_the_results": {"notes": ["Charges from +2 to −2 were calculated, in a supercell of 84 atoms whose images lie 11.4 Å apart. There, at one mean-value k-point, away from Γ, VASP relaxed 18 defect structures with PBEsol, and then, with r²SCAN, the best at each charge that the defect held. A relaxation stops, often at its first step in the second functional, once it is predicted to gain under 4 meV more in the first or 8 meV in the second, and that gain is counted. One that runs out of steps may have up to 50 meV left. The size correction (after Kumagai and Oba) uses a static permittivity of 9.3.", "Aligned by the mean electrostatic potential, HSE06's valence-band top lies 0.69 eV below r²SCAN's, and its conduction-band bottom 0.23 eV above r²SCAN's, whose gap is 2.64 eV with the supercell's settings. Unless it is said below, a deep level stays put while those edges move, so its depth changes by that edge's shift.", "The formation energies and levels are from single points in our DFT code with r²SCAN, at the same k-point, on the structures that VASP relaxed: the perfect cell's and the defect's at charges of +2, +1, 0, −1 and −2. The elements' energies are our DFT code's too, as the chemical potentials are. The structures, the spins, the orbitals that decide which states count and the relaxation that follows a capture are VASP's. So are r²SCAN's own gap and band edges above, and the energy by which the perfect crystal traps a carrier, which therefore compares only roughly with the energies here.", "At a charge of −2, it has 2 In at 2.01 to 2.35 Å and 2 Ca at 2.27 Å, and 2 O atoms have moved 1.0 to 1.3 Å away from it. At a charge of −1, with one unpaired electron and 84% of the atoms' spin on two O, it has 2 In at 2.10 to 2.27 Å, 2 O at 2.17 to 2.54 Å and 2 Ca at 2.25 to 2.48 Å, and one O atom has moved 1.2 Å away from it. At a charge of 0, it has 1 O at 1.53 Å, and one O atom has moved 0.8 Å away from it. At a charge of +1, with one unpaired electron and 78% of the atoms' spin on two O, it has 1 O at 1.39 Å, and one O atom has moved 0.8 Å off its site. At a charge of +2, with two unpaired electrons and 70% of the atoms' spin on two O, it has 1 O at 1.28 Å, and one Ca atom has moved 1.3 Å away from it.", "From its element at 0 K, whatever else that would form, it costs 1.10 eV less.", "At a charge of +1 the defect can capture an electron from the conduction-band bottom, which frees 2.61 eV. The energy that the atoms then give to phonons is too sensitive to the small forces that were left on the initial structure, so it isn't given, and nor is what follows from it. Any error in HSE06's gap passes into these energies.", "That near the valence-band top, and at so high a charge, (+2/+1) may not lie in the gap at all, given the error of the correction for the cell's size.", "The level (+2/+1) lies inside r²SCAN's own valence band, and would leave the gap if it moved with that edge to HSE06's. By this method, the last hole at a charge of +2 is bound hardly more deeply, if at all, than one that traps itself in the perfect crystal, which gains 0.28 eV with its self-interaction avoided. So it may belong or pass to the host, and that charge may not be stable. The charge −1 is stable by only 0.03 eV, which is within this method's error, so it may not be stable at all. Each charge's spin was chosen at a k-point that splits degenerate levels, and in PBEsol unless another came close there, so a higher one may be the true one. Only its likeliest places were calculated, so a lower one may have been missed. Only the nearest neighbours are listed, so longer bonds may be left out. HSE06 often makes so wide a gap too narrow, by a few tenths of an eV or, in the widest, by over 2 eV, so levels may lie further from one edge or both than is given, and one just inside the true gap may be missed. The edges' error also passes into the formation energies of charged states, and of those with a shallow or localised carrier.", "The remaining notes are on the crystal's structure and ground state.", "The crystal lies 16 meV per atom above another structure of this formula, one built by analogy with a form of SrIn₂O₄, in space group Pnma."]}, "run_times": {"this_property": ["Our DFT code, r²SCAN single point, 7 runs: from 6 s (14 atoms, 4×4×4 k-mesh) to 80 s (85 atoms, 1 k-point, spin-polarised, charged cell) on 4 vCPUs (Intel Xeon), summing to 5.8 min.", "Our DFT code, HSE06 single point with band energies (14 atoms, 4×4×4 k-mesh, bands at 1 k-point): 21 s on 16 vCPUs (Intel Xeon).", "Our DFT code, r²SCAN single point with band energies (14 atoms, 5×5×5 k-mesh, bands at 4 k-points): 4 s on 4 vCPUs (Intel Xeon 6975P-C).", "Our DFT code, r²SCAN DFPT Γ-point phonons, permittivity and Born charges with their ground state (14 atoms, 4×4×4 k-mesh, further k-points of its own for the field's response): 55 s on 4 vCPUs (Intel Xeon 6975P-C).", "pydefect, finite-size charge corrections, 18 runs: 2 to 4 s each on 4 vCPUs (AMD EPYC), summing to 51 s.", "Its runs, timed or not, include those on the perfect crystal, and any on an element, but not those behind its hull of competing phases."]}}